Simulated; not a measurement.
{"molecule": "Ti(OEt)2", "what": "How diethoxotitanium ionises, takes up an electron and breaks into ions, in the gas", "formula": "C4H10O2Ti", "ligands": {"OEt": "ethoxo"}, "about": "Each species is calculated as one molecule in vacuum, in its lowest form found. Molecules are chosen to fill series, and some have never been made.", "series": ["The ions of M(OEt)2, in the gas", "The ions of TiX2, in the gas", "The ions of TiCl₂₋ₙ(OEt)ₙ, in the gas", "The ions of Ti(OEt)ₙ, in the gas", "Ions by the loss of OEt from M(OEt)2, in the gas", "Ions by the loss of X from TiX2, in the gas", "Ions by the loss of OEt from Ti(OEt)ₙ, in the gas"], "method": {"program": "PySCF 2.15.1, with density fitting. Our own code converges most of its orbitals, by direct minimisation, moves the atoms, and does some of its sums in a faster order.", "structures": "Relaxed in ωB97X-D3(BJ) and def2-TZVP (def2-SVP on C and H past 12 atoms), with core potentials beyond Kr, and with diffuse s and p functions for an anion. Differences of its forces gave the harmonic vibrations. Hirshfeld's charges and spins rest on spherical, spin-restricted Hartree–Fock atoms in their ground configurations, with fractional fillings.", "search": "A neutral's shapes, conformers and spins were searched with the learned potential OrbMol-v2, and then with DFT. Each ion was relaxed in its likely spins, first in def2-SVP, from the neutral's structure, from forms that the potential proposed and, with up to 8 atoms, from stretched and bent ones. It's the lowest form that any start reached, even if its bonds changed. Other isomers weren't searched for, and may lie lower.", "energies": "Differences of single points on those structures, with all electrons and scalar relativity (X2C), in x2c-TZVPPall with diffuse s, p and d functions (on H, x2c-TZVPall with a diffuse s). Each electronic state is the lowest found in ωB97X-D3(BJ), and the other methods start from it. Open shells are unrestricted, and so is a singlet where that was found to lower it. The main method is ωB97M-V, whose VV10 term is added after convergence, and B2GP-PLYP is a double hybrid. Each species has the spin that is lowest in ωB97M-V, unless all three other functionals put another lower. PBE0, and r²SCAN more so, tend to spread a hole or an extra electron too widely, which makes such ions too stable. An anion counts only if it holds its electron, in ωB97M-V and at its own structure, since the energy of one that doesn't depends on the basis.", "CCSD(T)": "On BHandHLYP's determinant of the same state, in x2c-QZVPPall with diffuse s to f functions (on H, x2c-TZVPPall with diffuse s and p). The empty orbitals are cut to the natural ones with fillings over about 10⁻⁴, and MP2 adds the rest. The valence is correlated, with the outer core of groups 1 to 12 and the filled d shell of groups 13 and 14. It isn't extrapolated to a complete basis.", "shared_terms": "Every method's value includes the same spin–orbit shift, from two-component X2C with Boettger's screening, in a split-valence basis, with 30% exact and 70% non-collinear Slater exchange, whose spin part is scaled where a transition metal's spin would otherwise change. In tests that scaling itself lowered a state by up to 0.14 eV (2% of an ionisation energy), and which states had it isn't recorded. The shift can also miss much of a degenerate level's lowering, which matters most in small radicals of heavy metals. Adiabatic values and thresholds are for 0 K, with the same unscaled zero-point energies. Vertical ones have none. An affinity is positive where the anion lies below the neutral.", "neutrals_whose_search_was_refined_in_PBE0-D3(BJ)_in_dft": ["Ti(OEt)2", "OEt"]}, "checks_against_measurements": ["On 24 measured vertical ionisation energies of transition metals' compounds (d⁰ and d¹⁰ halides and oxides, metallocenes and two carbonyls), ωB97M-V is off by a mean of 0.22 eV (2.3%), which passes the limit of 5% that was set beforehand, as do its trends. It had no case like this one, so this counts as unchecked.", "On 23 measured adiabatic ionisation energies of transition metals' compounds (small oxides, carbonyls, Cp compounds and three monofluorides), ωB97M-V is off by a mean of 0.22 eV (2.9%), which passes the limit of 5% that was set beforehand, as do its trends. It had no case like this one, so this counts as unchecked.", "On 36 measured adiabatic electron affinities of transition metals' compounds (mostly oxides and carbonyls, with only two halides), ωB97M-V is off by a mean of 0.20 eV (9.8%), which passes the limit of 12% that was set beforehand, as do its trends. It had no case like this one, so this counts as unchecked.", "On 14 measured vertical detachment energies (two thirds of them of metal halides' closed-shell anions), ωB97M-V is off by a mean of 0.13 eV (2.7%), but that is too few to judge. It gave no value for 1 more. Its mean signed error is -2.0%, and its largest is 0.22 eV. Its differences between related molecules are 17% off, and 5 of the 5 that are clearly not zero have the right sign. The other methods' mean errors are PBE0-D3(BJ) 11.1% on 14, r²SCAN-D4 15.0% on 14, B2GP-PLYP-D3(BJ) 5.4% on 14, CCSD(T) 1.2% on 14.", "On 16 measured thresholds of dissociative ionisation (of halomethanes, three hydrides and three carbonyls), ωB97M-V is off by a mean of 0.25 eV (2.1%), which passes the limit of 3% that was set beforehand, as do its trends. It had no case like this one, so this counts as unchecked.", "Vertical affinities and the other thresholds have no check of their own."], "check_of_the_search": "120 of these molecules, of up to 25 atoms, were drawn at random and calculated again from other starts, with twice the search. Of 63 main-group ones, 59 kept their ionisation energies and adiabatic affinity within 0.05 eV (about 0.5% of an ionisation energy), and in 1 a value changed by over 0.2 eV or only one search found the ion. Of 57 with a transition metal, 54 kept their ionisation energies and adiabatic affinity within 0.05 eV (about 0.5% of an ionisation energy), and in none a value changed by over 0.2 eV or only one search found the ion.", "check_in_a_second_code": "Psi4 1.11 repeated ωB97M-V's single points for 56 small molecules drawn at random, from its own first guess and with no search for the electronic state. Of 99 adiabatic ionisation energies and affinities, 88 agree within 0.02 eV (about 0.2% of an ionisation energy, or 1% of an affinity), and 9 differ by over 0.1 eV. In 8 of those Psi4's total energies are the higher, as they would be if it stopped in a higher state. The median difference is 0.3 meV. ", "doubts": ["Some of these results are doubtful; see the notes after them."], "ionisation": {"vertical_ionisation_energy": {"eV": {"ωB97M-V": 6.44, "PBE0-D3(BJ)": 6.46, "r²SCAN-D4": 6.45, "B2GP-PLYP-D3(BJ)": 6.41, "CCSD(T)": 6.49}, "agreement": "They agree on its sign, and span 0.08 eV (1% of ωB97M-V's).", "of_which_eV": {"spin–orbit": 0.0}}, "adiabatic_ionisation_energy": {"eV": {"ωB97M-V": 6.23, "PBE0-D3(BJ)": 6.23, "r²SCAN-D4": 6.16, "B2GP-PLYP-D3(BJ)": 6.21, "CCSD(T)": 6.24}, "agreement": "They agree on its sign, and span 0.08 eV (1% of ωB97M-V's).", "of_which_eV": {"zero-point": 0.02, "spin–orbit": 0.0}}, "the_ion's_relaxation_from_the_neutral's_structure_in_ωB97M-V_eV": -0.24, "the_orbital_that_is_emptied_in_ωB97M-V": {"percent_on": {"Ti 4s": 51, "Ti 3d": 45}, "rms_radius_Å": 1.6, "without_that_electron_it_is_a": "doublet"}}, "attachment": {"vertical_electron_affinity": {"eV": {"ωB97M-V": 0.52, "PBE0-D3(BJ)": 0.32, "r²SCAN-D4": 0.28, "B2GP-PLYP-D3(BJ)": 0.32, "CCSD(T)": 0.53}, "agreement": "They agree on its sign, and span 0.25 eV (48% of ωB97M-V's).", "of_which_eV": {"spin–orbit": 0.0}}, "adiabatic_electron_affinity": {"eV": {"ωB97M-V": 0.61, "PBE0-D3(BJ)": 0.39, "r²SCAN-D4": 0.35, "B2GP-PLYP-D3(BJ)": 0.41, "CCSD(T)": 0.59}, "agreement": "They agree on its sign, and span 0.26 eV (43% of ωB97M-V's).", "of_which_eV": {"zero-point": 0.05, "spin–orbit": 0.0}}, "anion's_vertical_detachment_energy": {"eV": {"ωB97M-V": 0.61, "PBE0-D3(BJ)": 0.4, "r²SCAN-D4": 0.36, "B2GP-PLYP-D3(BJ)": 0.42, "CCSD(T)": 0.61}, "agreement": "They agree on its sign, and span 0.25 eV (41% of ωB97M-V's).", "of_which_eV": {"spin–orbit": 0.0}}, "the_ion's_relaxation_from_the_neutral's_structure_in_ωB97M-V_eV": -0.04, "the_extra_electron's_orbital_in_the_relaxed_anion_in_ωB97M-V": {"percent_on": {"Ti 4s": 61, "Ti 3d": 30, "beyond the free atoms' filled and partly filled shells": 7}, "rms_radius_Å": 2.5, "without_that_electron_it_is_a": "triplet"}}, "breaking": {"a_threshold_is": "The least energy that an electron has to bring, for two parts at rest in their lowest forms. An ion can appear later than that, since no barrier or rate of breaking is calculated, and attachment happens only at the molecule's resonances, which aren't calculated either. A negative threshold means that the step gives out energy. To break a bond into neutrals or an ion pair, an electron usually has to excite the molecule first, which can take several eV more than the energy given. Only the breaks that are listed were calculated, and another, such as one within a ligand or the loss of H2 or HX, may need less.", "breaks": [{"parts": [{"species": "Ti(OEt)", "name": "ethoxotitanium", "spins": {"Ti(OEt)": "quartet", "Ti(OEt)⁺": "triplet", "Ti(OEt)⁻": "triplet"}, "in_ωB97M-V_eV": {"adiabatic ionisation energy": 5.97, "adiabatic electron affinity": 0.78}}, {"species": "OEt", "name": "ethoxyl radical", "spins": {"OEt": "doublet", "OEt⁺": "singlet", "OEt⁻": "singlet"}, "in_ωB97M-V_eV": {"adiabatic ionisation energy, to OEt⁺ (rearranged)": 6.28, "adiabatic electron affinity": 1.55}, "notes": ["OEt⁺ has 1 stretched or broken C–H bond (1.89 Å) and 1 new O–H contact at a bonding distance (0.98 Å).", "In the search's def2-SVP, the lowest form with the neutral's bonds is a triplet 3.9 eV higher, which may not be a minimum."]}], "thresholds": [{"bond dissociation energy at 0 K": "Ti(OEt)2 → Ti(OEt) + OEt", "eV": {"ωB97M-V": 4.85, "PBE0-D3(BJ)": 4.74, "r²SCAN-D4": 4.8, "B2GP-PLYP-D3(BJ)": 5.11, "CCSD(T)": 5.27}, "agreement": "They agree on its sign, and span 0.53 eV (11% of ωB97M-V's).", "of_which_eV": {"zero-point": -0.17, "spin–orbit": 0.0}}, {"dissociative ionisation": "e⁻ + Ti(OEt)2 → Ti(OEt)⁺ + OEt + 2 e⁻", "eV": {"ωB97M-V": 10.82, "PBE0-D3(BJ)": 10.76, "r²SCAN-D4": 10.76, "B2GP-PLYP-D3(BJ)": 11.0, "CCSD(T)": 11.19}, "agreement": "They agree on its sign, and span 0.43 eV (4% of ωB97M-V's).", "of_which_eV": {"zero-point": -0.15, "spin–orbit": 0.0}, "dissociation_energy_of_Ti(OEt)2⁺_into_these_in_ωB97M-V_eV": 4.59}, {"dissociative ionisation": "e⁻ + Ti(OEt)2 → Ti(OEt) + OEt⁺ (rearranged) + 2 e⁻", "eV": {"ωB97M-V": 11.13, "PBE0-D3(BJ)": 11.14, "r²SCAN-D4": 11.24, "B2GP-PLYP-D3(BJ)": 11.4, "CCSD(T)": 11.59}, "agreement": "They agree on its sign, and span 0.46 eV (4% of ωB97M-V's).", "of_which_eV": {"zero-point": -0.06, "spin–orbit": 0.0}, "dissociation_energy_of_Ti(OEt)2⁺_into_these_in_ωB97M-V_eV": 4.9}, {"dissociative attachment": "e⁻ + Ti(OEt)2 → Ti(OEt)⁻ + OEt", "eV": {"ωB97M-V": 4.06, "PBE0-D3(BJ)": 4.13, "r²SCAN-D4": 4.24, "B2GP-PLYP-D3(BJ)": 4.39, "CCSD(T)": 4.38}, "agreement": "They agree on its sign, and span 0.33 eV (8% of ωB97M-V's).", "of_which_eV": {"zero-point": -0.2, "spin–orbit": 0.0}, "dissociation_energy_of_Ti(OEt)2⁻_into_these_in_ωB97M-V_eV": 4.67}, {"dissociative attachment": "e⁻ + Ti(OEt)2 → Ti(OEt) + OEt⁻", "eV": {"ωB97M-V": 3.3, "PBE0-D3(BJ)": 3.28, "r²SCAN-D4": 3.31, "B2GP-PLYP-D3(BJ)": 3.5, "CCSD(T)": 3.62}, "agreement": "They agree on its sign, and span 0.34 eV (10% of ωB97M-V's).", "of_which_eV": {"zero-point": -0.17, "spin–orbit": 0.0}, "dissociation_energy_of_Ti(OEt)2⁻_into_these_in_ωB97M-V_eV": 3.91}, {"ion pair": "e⁻ + Ti(OEt)2 → Ti(OEt)⁺ + OEt⁻ + e⁻", "eV": {"ωB97M-V": 9.28, "PBE0-D3(BJ)": 9.3, "r²SCAN-D4": 9.26, "B2GP-PLYP-D3(BJ)": 9.4, "CCSD(T)": 9.54}, "agreement": "They agree on its sign, and span 0.28 eV (3% of ωB97M-V's).", "of_which_eV": {"zero-point": -0.15, "spin–orbit": 0.0}}]}], "notes": ["In ωB97M-V the lowest dissociative ionisation here is e⁻ + Ti(OEt)2 → Ti(OEt)⁺ + OEt + 2 e⁻, at 10.82 eV. It's the lowest in the other methods too.", "In ωB97M-V the lowest dissociative attachment here is e⁻ + Ti(OEt)2 → Ti(OEt) + OEt⁻, at 3.30 eV. It's the lowest in the other methods too."]}, "structures": [{"species": "Ti(OEt)2", "spin": "triplet", "⟨S²⟩_in_ωB97M-V": 2.0, "spins_relaxed": ["singlet", "triplet"], "electronic_energies_of_other_low_spins_over_this_one_eV": {"singlet": {"ωB97M-V": 0.29, "PBE0-D3(BJ)": 0.47, "r²SCAN-D4": 0.42, "B2GP-PLYP-D3(BJ)": 0.38, "note": "This is a mixture of spins (⟨S²⟩ is 1.00 in ωB97M-V), so the pure singlet's gap may differ much. It's probably about twice as large."}}, "in_ωB97X-D3(BJ)": {"parts": [{"part": "Ti", "count": 1, "Hirshfeld_charge_e": 0.46, "Hirshfeld_spin": 1.96}, {"part": "OEt", "count": 2, "distances_Å": {"Ti–O": 1.821}, "Hirshfeld_charge_e": -0.23, "Hirshfeld_spin": 0.02}], "angles_degrees": {"O–Ti–O": [166]}, "zero_point_energy_eV": 3.83, "atoms_Å": "Ti 0.000 0.000 0.000; C -0.285 -3.888 0.497; C 0.162 -3.120 -0.740; O 0.132 -1.737 -0.528; H -0.257 -4.975 0.316; H -1.315 -3.609 0.773; H 0.373 -3.662 1.351; H 1.188 -3.423 -1.020; H -0.492 -3.371 -1.596; C -1.068 2.157 3.107; C -0.546 2.631 1.757; O -0.274 1.557 0.903; H -1.278 3.013 3.769; H -1.999 1.582 2.980; H -0.328 1.509 3.602; H 0.376 3.226 1.898; H -1.288 3.298 1.279"}}, {"species": "Ti(OEt)2⁺", "spin": "doublet", "⟨S²⟩_in_ωB97M-V": 0.75, "spins_relaxed": ["doublet", "quartet"], "starts_relaxed": {"by the learned potential": 32, "by DFT": 4}, "in_ωB97X-D3(BJ)": {"parts": [{"part": "Ti", "count": 1, "Hirshfeld_charge_e": 1.02, "Hirshfeld_spin": 1.01}, {"part": "OEt", "count": 2, "distances_Å": {"Ti–O": 1.739}, "Hirshfeld_charge_e": -0.01, "Hirshfeld_spin": -0.01}], "angles_degrees": {"O–Ti–O": [131]}, "zero_point_energy_eV": 3.854, "atoms_Å": "Ti 0.000 0.000 0.000; C -0.761 -3.315 1.705; C -0.246 -3.131 0.292; O -0.069 -1.738 -0.008; H -0.890 -4.387 1.915; H -1.736 -2.822 1.838; H -0.049 -2.908 2.441; H 0.731 -3.616 0.144; H -0.948 -3.532 -0.455; C -1.319 0.813 3.470; C -0.885 1.817 2.421; O -0.438 1.148 1.231; H -1.658 1.345 4.372; H -2.155 0.196 3.105; H -0.485 0.155 3.756; H -0.048 2.440 2.771; H -1.711 2.481 2.122"}}, {"species": "Ti(OEt)2⁻", "spin": "doublet", "⟨S²⟩_in_ωB97M-V": 0.77, "spins_relaxed": ["doublet", "quartet"], "electronic_energies_of_other_low_spins_over_this_one_eV": {"quartet": {"ωB97M-V": 0.69, "PBE0-D3(BJ)": 0.38, "r²SCAN-D4": 0.33, "B2GP-PLYP-D3(BJ)": 0.66}}, "starts_relaxed": {"by the learned potential": 56, "by DFT": 6}, "in_ωB97X-D3(BJ)": {"parts": [{"part": "Ti", "count": 1, "Hirshfeld_charge_e": -0.18, "Hirshfeld_spin": 1.03}, {"part": "OEt", "count": 2, "distances_Å": {"Ti–O": 1.849}, "Hirshfeld_charge_e": -0.41, "Hirshfeld_spin": -0.01}], "angles_degrees": {"O–Ti–O": [178]}, "zero_point_energy_eV": 3.783, "atoms_Å": "Ti 0.000 0.000 0.000; C -1.080 -3.789 -0.902; C 0.035 -2.889 -1.436; O 0.031 -1.647 -0.839; H -1.063 -4.780 -1.391; H -2.063 -3.322 -1.080; H -0.968 -3.927 0.186; H 1.013 -3.394 -1.272; H -0.080 -2.790 -2.537; C -0.962 2.936 2.610; C 0.034 2.882 1.450; O 0.028 1.658 0.817; H -0.944 3.924 3.105; H -1.982 2.740 2.243; H -0.719 2.161 3.354; H 1.050 3.112 1.838; H -0.212 3.692 0.728"}}], "notes_on_the_results": {"doubts": ["ωB97M-V is 0.46 eV from CCSD(T) for e⁻ + Ti(OEt)2 → Ti(OEt) + OEt⁺ (rearranged) + 2 e⁻ (and over 0.35 eV for 2 more thresholds), so the main value is unsure.", "In the reference determinant of B2GP-PLYP-D3(BJ), Ti(OEt)2⁻ is a mixture of spins (⟨S²⟩ is 1.05, against 0.75 for a pure doublet), which makes B2GP-PLYP-D3(BJ) less sure.", "The methods disagree on the spin of Ti(OEt): the doublet is lower in ωB97M-V, by up to 0.07 eV. The relaxed Ti(OEt) is taken as the quartet in every method.", "OEt keeps 1 imaginary mode, of up to 64i cm⁻¹, which pushing the atoms that way didn't remove.", "In the reference determinant of B2GP-PLYP-D3(BJ), Ti(OEt)2⁻ at the neutral's structure is a mixture of spins (⟨S²⟩ is 1.12, against 0.75 for a pure doublet), which makes B2GP-PLYP-D3(BJ) less sure."]}, "run_times": ["ωB97X-D3(BJ) relaxations of a neutral species, with its vibrations, and its single points in four functionals and with spin–orbit coupling, and its ions at that structure, its Hartree–Fock orbitals and its dipole in small fields, in PySCF (17 atoms): 1,161 s on 8 vCPUs (Intel Xeon).", "CCSD(T) in a quadruple-zeta basis, in PySCF, 6 runs (17 atoms): 3,138 to 9,678 s each on 32 vCPUs (AMD EPYC, Intel Xeon).", "search over the ions' shapes, conformers and spins, with the learned potential OrbMol-v2, 3 runs (8 to 17 atoms): 49 to 82 s each on 4 vCPUs (AMD EPYC, Intel Xeon).", "ωB97X-D3(BJ) relaxations of a cation, with its vibrations, and its single points in four functionals and with spin–orbit coupling, in PySCF (17 atoms): 1,193 s on 8 vCPUs (AMD EPYC).", "ωB97X-D3(BJ) relaxations of an anion, with its vibrations, and its single points in four functionals and with spin–orbit coupling, in PySCF (17 atoms): 2,042 s on 8 vCPUs (AMD EPYC).", "search over shapes, conformers and spins, with the learned potential OrbMol-v2 (9 atoms): 26 s on 4 vCPUs (AMD EPYC).", "ωB97X-D3(BJ) relaxations of a neutral species, with its vibrations, and its single points in four functionals and with spin–orbit coupling, and its ions at that structure, its Hartree–Fock orbitals and its dipole in small fields, in PySCF, 2 runs (8 to 9 atoms): 363 to 1,314 s each on 4 vCPUs (AMD EPYC, Intel Xeon).", "CCSD(T) in a quadruple-zeta basis, in PySCF, 6 runs (9 atoms): 489 to 1,183 s each on 8 vCPUs (AMD EPYC).", "ωB97X-D3(BJ) relaxations of a cation, with its vibrations, and its single points in four functionals and with spin–orbit coupling, in PySCF, 2 runs (8 to 9 atoms): 271 to 684 s each on 4 vCPUs (AMD EPYC).", "ωB97X-D3(BJ) relaxations of an anion, with its vibrations, and its single points in four functionals and with spin–orbit coupling, in PySCF, 2 runs (8 to 9 atoms): 289 to 2,053 s each on 4 vCPUs (AMD EPYC).", "CCSD(T) in a quadruple-zeta basis, in PySCF, 3 runs (8 atoms): 28 to 244 s each on 4 vCPUs (AMD EPYC)."]}